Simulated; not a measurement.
{"formula": "Cd(OH)2", "space_group": "Cm", "property": "Seebeck coefficient against doping and temperature", "of": {"carriers": "electrons"}, "method": {"name": "Boltzmann equation at a constant relaxation time, on r²SCAN's bands with spin–orbit coupling", "program": "The DFT code and BoltzTraP2 26.3.1", "known_error": "In our only tests with gaps over 1 eV in r²SCAN, on three oxides and TiCoSb, whose gaps reach 2.2 eV, it fell short of all 14 measured coefficients, typically by a third."}, "notes": ["BoltzTraP2 interpolated the bands from 497 k-points that symmetry leaves distinct, and misses further points near the edges by about 1 meV.", "Each mass is that of one parabolic band with as many electrons and the same conductivity or Seebeck coefficient.", "The values without an axis are for grains of all orientations side by side. In so low a symmetry the axes are the conductivity's principal ones, which are found anew at each doping and temperature.", "While one sign of carrier conducts, the coefficient depends on how the relaxation time changes with energy, and not on its length. The second set of values has scattering in proportion to the density of states, which in doped crystals missed measurements by more, nearly always falling short, and sometimes had the wrong sign.", "The highest power factor is sought among the dopings of 10¹⁷ to 10²¹ per cm³ that give the coefficient the carriers' own sign, and leave the Fermi level within 0.5 eV of the gap.", "Doping only moves the Fermi level in the static crystal's bands, which is crude at 10²¹ per cm³. Phonon drag and polarons are left out, and whether the crystal can be so doped or so heated isn't calculated.", "The remaining notes are on the crystal's structure and ground state.", "The gap of an oxide of Zn, Cd, In or tetravalent Sn in r²SCAN is often half the real one."], "caution": "Some of these results are doubtful; see the notes after them.", "values": {"net_doping_per_cm3": [1e+18, 1e+19, 1e+20, 1e+21], "seebeck_coefficient_microvolt_per_K": {"300 K": [-352, -167, -47, null], "600 K": [-442, -249, -90, null], "900 K": [-495, -300, -126, null]}, "seebeck_coefficient_with_scattering_by_density_of_states_microvolt_per_K": {"300 K": [-303, -128, -28, null], "600 K": [-393, -203, -59, null], "900 K": [-445, -251, -87, null]}, "seebeck_coefficient_by_axis_microvolt_per_K": {"best conducting": {"300 K": [-352, -167, -48, null], "600 K": [-442, -249, -91, null], "900 K": [-496, -301, -127, null]}, "second": {"300 K": [-352, -167, -47, null], "600 K": [-442, -248, -90, null], "900 K": [-495, -300, -126, null]}, "third": {"300 K": [-352, -167, -47, null], "600 K": [-442, -248, -90, null], "900 K": [-495, -300, -126, null]}}, "conductivity_over_relaxation_time_1e18_per_ohm_m_s": {"300 K": [0.083, 0.83, 7.8, null], "600 K": [0.081, 0.81, 7.7, null], "900 K": [0.079, 0.79, 7.6, null]}, "conductivity_over_relaxation_time_by_axis_1e18_per_ohm_m_s": {"best conducting": {"300 K": [0.085, 0.84, 8.0, null], "600 K": [0.083, 0.83, 7.9, null], "900 K": [0.081, 0.81, 7.8, null]}, "second": {"300 K": [0.083, 0.83, 7.7, null], "600 K": [0.081, 0.81, 7.6, null], "900 K": [0.079, 0.79, 7.5, null]}, "third": {"300 K": [0.082, 0.81, 7.6, null], "600 K": [0.08, 0.79, 7.5, null], "900 K": [0.077, 0.77, 7.4, null]}}, "fermi_level_above_the_conduction_band_bottom_eV": {"300 K": [-0.04, 0.04, 0.22, null], "600 K": [-0.14, 0.0, 0.21, null], "900 K": [-0.25, -0.06, 0.2, null]}, "conductivity_mass_in_electron_masses": {"300 K": [0.34, 0.34, 0.36, null], "600 K": [0.35, 0.35, 0.37, null], "900 K": [0.36, 0.36, 0.37, null]}, "seebeck_mass_in_electron_masses": {"300 K": [0.33, 0.33, 0.34, null], "600 K": [0.33, 0.34, 0.34, null], "900 K": [0.34, 0.34, 0.35, null]}, "highest_power_factor_over_relaxation_time_1e10_W_per_m_K2_s": {"300 K": 2.4, "600 K": 6.7, "900 K": 12}, "doping_at_that_power_factor_per_cm3": {"300 K": 2e+19, "600 K": 5e+19, "900 K": 9e+19}, "seebeck_coefficient_at_that_power_factor_microvolt_per_K": {"300 K": -133, "600 K": -132, "900 K": -134}, "gap_of_these_bands_eV": 2.29}, "structure": {"cell": {"a": 6.721, "b": 10.226, "c": 3.428, "beta": 122.06}, "sites": [["Cd", "4b", 0, 0.1529, 0], ["O", "2a", 0.1119, 0, 0.6022], ["O", "2a", 0.688, 0, 0.6288], ["O", "4b", 0.3821, 0.2194, 0.3792], ["H", "2a", 0.2813, 0, 0.7776], ["H", "2a", 0.6747, 0, 0.3335], ["H", "4b", 0.4813, 0.141, 0.4766]], "relaxed_in": "r²SCAN", "starting_structure": "a calculated one from the Materials Project"}, "ground_state": {"method": "r²SCAN", "program": "dft", "energy_above_hull_meV_per_atom": 0, "magnetic_order": "none"}, "notes_on_the_results": {"notes": ["The bands have a gap of 2.29 eV, against a gap of 2.31 eV without spin–orbit coupling.", "Within 0.3 eV of their bottom, the conduction bands have minima at Γ (one valley).", "A null Seebeck coefficient at one doping is where the Fermi level would lie over 0.5 eV beyond the gap, which wasn't calculated.", "The remaining notes are on the crystal's structure and ground state.", "The crystal's relaxation moved far from the starting structure."]}, "run_times": {"this_property": ["r²SCAN+SOC single point with band energies, 3 runs (10 atoms, 96 k-points): from 8 s (bands at 118 k-points) to 26 s (bands at 296 k-points) on 16 vCPUs, summing to 46 s.", "BoltzTraP2, band interpolation and Boltzmann transport (10 atoms, 12 bands, 497 irreducible k-points): 14 s on 4 vCPUs (Intel Xeon).", "BoltzTraP2, band interpolation and search for valleys (10 atoms, 12 bands, 497 irreducible k-points): 8 s on 4 vCPUs (Intel Xeon).", "Together these used 14 vCPU-minutes."]}}